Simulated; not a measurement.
{"material": "amorphous Zn₅₅Ga₂₈Zr₁₇ oxide", "nominal_atomic_percent": {"Ga": 12.12, "O": 56.71, "Zn": 23.81, "Zr": 7.36}, "how_its_cells_were_made": "The learned potential PET-MAD-S 1.6 cooled 6 melts of about 99 atoms (starting temperature 3000 to 3200 K) at 66 to 71 K/ps, with its pressure corrected to DFT's, to 45% of their starting temperature, and then to 300 K in a few ps. VASP, in r²SCAN+rVV10 without spin, then relaxed each glass's atoms and volume at 0 K. Springs kept the hot anions from pairing. So fast a quench leaves more disorder than a real glass has, and the composition may really crystallise or unmix.", "cell": "Number 2 of 6. One cell's values scatter about the glass's.", "atoms_in_the_cell": {"Ga": 12, "O": 58, "Zn": 24, "Zr": 8}, "structure": {"method": "A learned potential's quench, last relaxed in r²SCAN+rVV10 by our DFT code.", "cubic_cell_side_angstrom": 10.86, "positions_angstrom": {"Ga": [[2.02, 2.38, 0.9], [2.96, 10.12, 8.38], [10.56, 1.49, 4.49], [9.61, 4.64, 4.15], [3.76, 3.93, 7.05], [5.02, 0.81, 6.44], [9.34, 5.55, 9.32], [2.09, 0.25, 3.54], [0.54, 4.88, 6.76], [10.8, 0.64, 9.54], [8.91, 8.83, 10.13], [8.79, 7.72, 6.88]], "O": [[4.66, 9.07, 8.54], [7.6, 3.18, 6.8], [8.06, 10.79, 3.22], [5.18, 0.75, 1.59], [5.53, 6.18, 3.78], [2.52, 6.36, 3.76], [4.7, 2.61, 5.99], [7.34, 9.87, 10.47], [9.03, 6.99, 10.41], [9.41, 0.93, 5.76], [6.22, 2.28, 3.48], [5.78, 9.02, 2.91], [3.98, 0.44, 4.13], [6.24, 2.14, 10.54], [7.65, 4.75, 9.33], [9.18, 1.22, 8.95], [0.17, 7.95, 2.95], [2.95, 8.88, 0.7], [9.16, 1.45, 0.98], [2.25, 0.82, 1.79], [7.25, 6.76, 7.41], [2.42, 9.27, 3.67], [6.83, 6.75, 1.45], [9.21, 8.92, 8.3], [1.97, 8.59, 8.8], [4.93, 3.96, 8.68], [6.3, 0.05, 5.41], [2.36, 4.99, 6.52], [0.08, 5.4, 5.05], [7.93, 8.46, 5.37], [10.54, 8.14, 6.23], [9.9, 2.91, 3.51], [3.63, 2.91, 0.11], [3.22, 6.17, 1.15], [3.49, 0.31, 9.82], [4.64, 7.97, 5.74], [1.09, 3.83, 1.64], [3.84, 3.43, 2.71], [3.36, 10.76, 6.68], [7.88, 4.81, 4.67], [5.78, 0.86, 8.12], [10.49, 10.01, 10.66], [1.01, 0.09, 8.09], [2.92, 2.46, 8.0], [9.52, 5.36, 2.42], [1.99, 4.84, 9.59], [5.36, 4.71, 0.73], [1.53, 1.55, 4.86], [10.06, 5.81, 7.69], [0.1, 0.11, 3.28], [0.78, 7.14, 0.67], [8.87, 8.79, 1.38], [4.69, 6.58, 9.3], [10.07, 4.39, 10.56], [0.87, 1.99, 10.36], [7.58, 3.8, 1.59], [5.02, 5.29, 6.5], [0.19, 3.07, 7.25]], "Zn": [[0.89, 5.3, 0.22], [4.03, 2.41, 4.23], [1.73, 1.44, 6.78], [5.26, 7.44, 7.52], [9.81, 7.08, 1.56], [3.96, 6.18, 5.09], [7.27, 5.52, 2.98], [4.94, 6.34, 1.99], [6.28, 7.86, 4.56], [3.66, 10.68, 0.87], [2.46, 4.74, 2.73], [9.2, 2.17, 7.28], [6.94, 8.67, 1.43], [0.28, 9.14, 7.69], [1.11, 8.72, 10.51], [0.24, 7.32, 4.69], [3.73, 8.06, 9.99], [7.04, 3.05, 4.98], [6.15, 10.07, 9.05], [3.65, 9.45, 5.16], [1.25, 3.2, 8.91], [8.26, 10.34, 5.3], [7.86, 1.22, 10.3], [7.13, 5.4, 0.15]], "Zr": [[5.59, 2.85, 1.56], [3.87, 5.06, 10.25], [5.97, 0.11, 3.36], [9.55, 10.58, 1.96], [4.59, 1.97, 9.35], [6.7, 4.8, 7.55], [2.06, 7.74, 2.33], [9.56, 3.44, 1.43]]}}, "density": {"method": "The volume that VASP's r²SCAN+rVV10 gave after the learned potential's quench.", "known_error": "It was 4% from the measured density (root mean square) in 45 oxide glasses and dense films.", "g_per_cm3": 5.27}, "thermal_conductivity": {"method": "Calculated by the harmonic theory of Allen and Feldman, in r²SCAN+rVV10 without spin, by our plane-wave PAW DFT code. That relaxed the cell's atoms again at its volume, to 0.003 eV/Å, and found its force constants by perturbation theory, at 500 eV and Γ. They were interpolated to 4×4×4 wavevectors, with the long-ranged forces of the Born charges. A mode's diffusivity sums its couplings to the others by the heat flux, and we gave that sum's delta function a Gaussian's standard deviation of 0.96 meV, which is four spacings of the lower half of the modes. The modes have Bose–Einstein statistics, and the structure is frozen at every temperature. Anharmonicity, the long free paths of sound waves, any electrons' heat and a film's interfaces are left out.", "known_error": "It usually reads low, and it failed its check on films. For about 55 bulk oxide glasses at room temperature, it gave a median 0.8 of the measured value, and 0.65 to 1.1 for eight in ten. About a quarter of those were measured as diffusivities, which we multiplied by our own heat capacities. For 19 oxide and nitride films the median was 0.8 too, but that range was 0.5 to 1.6, and it predicted the changes between one laboratory's films no better than assuming none. In–Zn and In–Ga–Zn oxides read 0.45 to 0.75, and no oxide of Hf or Zr could be checked. Other temperatures are nearly unchecked, and the cold values can be much lower still, as Si₃N₄'s was at 100 K.", "cautions": ["Some of these results are doubtful; see the notes after them."], "at_300_k_w_per_m_k": 0.813, "along_x_y_and_z_at_300_k_w_per_m_k": [0.812, 0.796, 0.831], "by_temperature_w_per_m_k": {"100 K": 0.469, "150 K": 0.609, "200 K": 0.703, "250 K": 0.768, "300 K": 0.813, "400 K": 0.869, "500 K": 0.899, "600 K": 0.917}, "notes_on_the_results": {"cautions": ["In this cell, some interpolated modes away from Γ are imaginary, and are left out."]}}, "dielectric_response": {"method": "Perturbation theory in r²SCAN+rVV10 by our DFT code, on a shifted 2×2×2 mesh, with the ions' part from the harmonic modes at Γ. One soft mode can dominate that part in a cell.", "known_error": "These weren't themselves checked against measurements. In 356 oxide cells both constants were a median 2% above those of a method in VASP, whose static constant erred by about 25% against measured oxides. That one was 1.6 to 1.8 times too high for five of nine films with much La or Zr, and only 0.4 to 0.6 of the four highest measured constants, those of Nb₂O₅, SrTa₂O₆, LaLuO₃ and a bismuth borate.", "electronic_dielectric_constant": 3.93, "static_dielectric_constant": 18.1, "mean_born_charges_e": {"Ga": 2.93, "O": -2.14, "Zn": 2.1, "Zr": 4.81}}, "run_times": ["r²SCAN+rVV10 relaxation, perturbation theory with a field and Allen–Feldman sums in our DFT code (102 atoms): 648 s on 16 vCPUs (AMD EPYC)."]}